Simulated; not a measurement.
{"formula": "SrCaAu2In4", "space_group": "Amm2", "property": "Mössbauer parameters", "of": {"nucleus": "197Au"}, "method": {"name": "r²SCAN", "program": "dft", "known_error": "Those of linear gold(I) were 11 to 38% too small, and those of square-planar gold(III) up to 1.9 mm/s off, most of all where the measured one is near zero."}, "notes": ["Spin–orbit coupling is left out, which can move the gradients at and beside Au and In. In our tests it moved some heavy elements' by next to nothing, and Bi's in Bi₂Se₃ by over half.", "The line was fitted to shifts from −1.47 to +2.45 mm/s, so one outside that range may be further off."], "values": {"sites": {"Au1": {"isomer_shift_mm_per_s": null, "quadrupole_splitting_mm_per_s": -0.7, "Vzz_1e21_V_per_m2": -6.61, "asymmetry": 0.16, "Vzz_axis": "along b"}, "Au2": {"isomer_shift_mm_per_s": null, "quadrupole_splitting_mm_per_s": -0.67, "Vzz_1e21_V_per_m2": -6.24, "asymmetry": 0.32, "Vzz_axis": "along b"}}}, "structure": {"cell": {"a": 7.638, "b": 4.653, "c": 11.053}, "sites": [["Sr", "2a", 0, 0, 0], ["Ca", "2b", 0.5, 0, 0.1494], ["Au", "2a", 0, 0, 0.2862], ["Au", "2b", 0.5, 0, 0.864], ["In", "4c", 0.2009, 0, 0.7103], ["In", "4c", 0.305, 0, 0.4362]], "relaxed_in": "r²SCAN", "starting_structure": "a calculated one from the Open Quantum Materials Database"}, "ground_state": {"method": "r²SCAN", "program": "dft", "energy_above_hull_meV_per_atom": 7, "magnetic_order": "none"}, "notes_on_the_results": {"notes": ["The parameters are for atoms at rest. Velocities are for the γ ray of 77.3 keV. The splitting has the sign of eQVzz, for the ground level's tabulated quadrupole moment Q of +547 mb (Stone, IAEA, INDC(NDS)-0833, 2021). A site's number counts its element's sites in the structure's order.", "At Au1 the isomer shift comes out as +3.59 mm/s.", "At Au2 the isomer shift comes out as +3.25 mm/s.", "By Löwdin's projections in the DFT code, Au1's d orbitals hold 9.60 electrons, and dxy + dx²−y² − (dxz + dyz)/2 − dz² is −0.01, with z along the axis of Vzz; Au2's d orbitals hold 9.61 electrons, and dxy + dx²−y² − (dxz + dyz)/2 − dz² is 0.00, with z along the axis of Vzz. These counts move charge from anions to cations, so they compare only between sites with like neighbours, and to about 0.03 electron. A positive imbalance makes Vzz more positive, but uneven p orbitals, which aren't counted, often outweigh it.", "The isomer shift is against a source in Pt, from the density at the nucleus by a straight line that is fitted to the measured shifts of 12 sites. It misses those by nearly a fifth of their range, so the shift isn't given as a value."]}, "run_times": {"this_property": ["r²SCAN single point with electric field gradients (8 atoms, 2,160 k-points): 4.4 min on 4 vCPUs (Intel Xeon).", "r²SCAN single point with electric field gradients on a coarser k-mesh as a check (8 atoms, 960 k-points): 2.5 min on 4 vCPUs (Intel Xeon).", "r²SCAN single point (8 atoms, 540 k-points): 54 s on 4 vCPUs (AMD EPYC).", "Together these used 31 vCPU-minutes."]}}